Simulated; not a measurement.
{"formula": "La2Pd5", "space_group": "Cccm", "property": "Bader charges", "method": {"name": "r²SCAN, with Bader's analysis of the density", "program": "our DFT code", "known_error": "In our tests on over 100 crystals, our DFT code's and VASP's mean charges of an element differed by 0.01 e in the median, and by about 0.3 e at most, in perchlorates, where our DFT code's match a calculation with all the electrons."}, "notes": ["Sites are numbered by element in the order of the structure's list, and are given only where an element's atoms differ by 0.05 e or more.", "A Bader charge is not an oxidation state: in a salt it's usually smaller, and in an alloy it also counts how the atoms share the space.", "Our own script averages the atoms' charges, and gives any maximum of the density on a bond between two like atoms of a non-metal or metalloid to those atoms.", "Electrons between the atoms, as in an electride, count as an atom's unless the density has a maximum there."], "structure": {"cell": {"a": 7.532, "b": 12.676, "c": 5.877}, "sites": [["La", "8l", 0.2051, 0.3968, 0], ["Pd", "4a", 0, 0, 0.25], ["Pd", "8h", 0, 0.2336, 0.25], ["Pd", "8l", 0.2344, 0.633, 0]], "relaxed_in": "r²SCAN", "starting_structure": "a calculated one from the Alexandria database"}, "values": {"mean_charges_e": {"La": 1.45, "Pd": -0.58}, "charges_of_unlike_sites_e": {"Pd1": -0.53, "Pd2": -0.53, "Pd3": -0.66}, "mean_basin_volumes_Å3": {"La": 20.8, "Pd": 19.8}}, "ground_state": {"method": "r²SCAN", "program": "our DFT code", "energy_above_hull_meV_per_atom": 77, "magnetic_order": "none"}, "run_times": {"this_property": ["Our DFT code, r²SCAN single point with Bader charges (14 atoms, 336 k-points): 31 s on 16 vCPUs (Intel Xeon)."]}}